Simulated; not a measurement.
{"material": "amorphous Ge₁₃Se₅₅Te₃₂", "nominal_atomic_percent": {"Ge": 13.0, "Se": 55.0, "Te": 32.0}, "how_its_cells_were_made": "A learned potential (a NEP) cooled 6 melts of about 100 atoms (starting temperature 1200 K) at 0.7 K/ps, under 0.3 GPa, and another, PET-MAD, annealed them. VASP, in r²SCAN+rVV10 without spin, then relaxed each glass's atoms and volume at 0 K. The melts were cooled under a load, which was chosen to bring six trial glasses near their measured densities. So fast a quench leaves more disorder than a real glass has, and the composition may really crystallise or unmix.", "cell": "Number 1 of 6. One cell's values scatter about the glass's.", "atoms_in_the_cell": {"Ge": 13, "Se": 55, "Te": 32}, "structure": {"method": "A learned potential's quench, last relaxed in r²SCAN+rVV10 by our DFT code.", "cubic_cell_side_angstrom": 14.819, "positions_angstrom": {"Ge": [[11.89, 10.66, 5.44], [4.53, 10.6, 0.37], [2.03, 6.88, 10.92], [13.16, 6.03, 2.06], [13.51, 14.78, 9.49], [5.71, 7.24, 5.05], [8.73, 6.16, 6.7], [12.11, 5.97, 8.33], [8.85, 12.21, 5.0], [7.17, 8.55, 14.02], [1.05, 6.65, 14.34], [5.65, 10.57, 3.94], [0.99, 5.56, 8.44]], "Se": [[8.48, 6.57, 14.28], [4.09, 12.86, 10.9], [10.37, 2.66, 14.59], [1.59, 7.85, 8.81], [13.53, 9.1, 4.7], [6.92, 12.54, 3.65], [12.48, 12.7, 4.34], [0.86, 4.81, 10.69], [1.54, 8.04, 1.37], [0.48, 6.73, 2.99], [11.5, 2.92, 3.33], [10.39, 13.92, 4.34], [8.68, 12.67, 7.39], [4.79, 3.49, 10.43], [4.9, 8.29, 14.73], [3.77, 11.08, 2.59], [9.75, 10.07, 4.59], [2.56, 11.36, 14.05], [4.58, 0.71, 0.29], [13.51, 2.39, 9.84], [2.52, 4.77, 13.95], [5.93, 4.89, 4.8], [7.27, 9.36, 11.74], [2.54, 1.8, 3.74], [10.83, 7.24, 6.79], [0.56, 13.95, 10.7], [11.08, 6.99, 2.68], [2.84, 4.34, 7.57], [2.28, 1.19, 12.77], [7.99, 1.1, 4.26], [1.05, 13.79, 1.42], [6.31, 11.84, 14.31], [3.3, 4.11, 1.21], [14.05, 10.54, 1.02], [5.05, 10.41, 6.25], [10.32, 0.79, 1.29], [10.91, 1.59, 12.6], [4.27, 6.5, 11.5], [12.0, 10.85, 7.82], [12.83, 7.26, 10.16], [6.66, 8.52, 3.27], [1.05, 8.26, 12.56], [5.08, 1.55, 6.49], [13.98, 5.53, 6.92], [7.59, 7.38, 10.44], [13.64, 2.21, 6.49], [3.39, 7.58, 5.47], [8.32, 4.79, 8.61], [7.12, 7.94, 6.89], [13.6, 3.91, 3.09], [3.95, 12.52, 6.63], [4.51, 1.78, 12.88], [0.34, 11.57, 6.97], [11.49, 13.84, 10.13], [2.29, 11.85, 8.16]], "Te": [[8.36, 10.36, 0.62], [8.48, 5.07, 4.37], [11.26, 2.78, 5.95], [10.7, 8.49, 0.54], [8.59, 14.03, 0.25], [5.36, 7.1, 9.18], [6.18, 12.46, 9.45], [8.06, 1.11, 10.78], [13.46, 2.11, 12.36], [2.6, 5.15, 5.17], [6.87, 1.34, 1.03], [6.59, 4.84, 13.5], [0.13, 10.75, 3.41], [8.06, 13.22, 11.32], [13.49, 14.65, 1.19], [12.01, 12.92, 12.63], [10.58, 9.66, 12.12], [1.59, 14.26, 3.87], [14.1, 14.28, 6.89], [9.56, 10.5, 8.35], [2.09, 1.09, 10.05], [5.84, 4.68, 1.3], [5.41, 1.16, 9.83], [7.59, 1.24, 6.73], [10.69, 3.86, 9.15], [13.37, 6.01, 14.32], [1.83, 0.55, 7.15], [5.17, 1.34, 3.83], [3.19, 10.6, 11.73], [13.25, 10.56, 12.04], [10.78, 6.92, 11.65], [12.09, 12.17, 0.91]]}}, "density": {"method": "The volume that VASP's r²SCAN+rVV10 gave after the learned potential's quench.", "known_error": "It was about 4% under the measured density in 32 chalcogenide glasses and films.", "g_per_cm3": 4.78}, "thermal_conductivity": {"method": "Calculated by the harmonic theory of Allen and Feldman, in r²SCAN+rVV10 without spin, by our plane-wave PAW DFT code. That relaxed the cell's atoms again at its volume, to 0.003 eV/Å, and found its force constants by perturbation theory, at 300 eV and Γ. They were interpolated to 4×4×4 wavevectors. The long-ranged forces of the Born charges are left out in this cell, where the filled and empty levels at that k-point, which may be a defect's, lie within 0.5 eV, and the levels there are smeared by 0.05 eV. A mode's diffusivity sums its couplings to the others by the heat flux, and we gave that sum's delta function a Gaussian's standard deviation of 0.31 meV, which is four spacings of the lower half of the modes. The modes have Bose–Einstein statistics, and the structure is frozen at every temperature. Anharmonicity, the long free paths of sound waves, any electrons' heat and a film's interfaces are left out.", "known_error": "It usually reads low, and it failed its check on changes. For about 35 chalcogenide glasses and films at room temperature, it gave a median of about 0.75 of the measured value, and 0.6 to 1.15 for eight in ten. Most bulk selenides read about 0.7, as did Ge₂Sb₂Te₅, the best-measured film, while one laboratory's films and two Te-rich glasses mostly read high. It followed the changes among bulk Ge–Ga–Se glasses, but among like tellurides it did worse than assuming none. Other temperatures are unchecked, and many such glasses soften or crystallise below 600 K.", "cautions": ["Some of these results are doubtful; see the notes after them."], "at_300_k_w_per_m_k": 0.125, "along_x_y_and_z_at_300_k_w_per_m_k": [0.142, 0.0945, 0.14], "by_temperature_w_per_m_k": {"100 K": 0.119, "150 K": 0.123, "200 K": 0.124, "250 K": 0.125, "300 K": 0.125, "400 K": 0.126, "500 K": 0.126, "600 K": 0.126}, "notes_on_the_results": {"cautions": ["In this cell, some interpolated modes away from Γ are imaginary, and are left out."]}}, "run_times": ["r²SCAN+rVV10 relaxation, perturbation theory and Allen–Feldman sums in our DFT code (100 atoms): 3,095 s on 16 vCPUs (AMD EPYC)."]}